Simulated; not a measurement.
{"formula": "Li2Au5Cd", "space_group": "I4/mmm", "property": "relaxed structure and formation energy", "method": {"name": "r²SCAN", "program": "dft", "known_error": "On alloys and other crystals with few anions or none in our tests, it missed measured formation enthalpies by 0.05 eV per atom and volumes by 1.5% on average. Its competing phases and elements may have used any of our builds. Put on one zero, their energies agreed within 0.13 meV per atom in nine of ten, but about one magnetic run in fifty ended in another state."}, "notes": ["A learned potential took the relaxation's first steps, and DFT finished it. No distortion of lower symmetry was looked for, except any that an order of spins or orbitals brings, so the crystal may be unstable against one.", "The values with spin–orbit coupling rest on a further run, with no atom moved. All the others leave it out.", "The hull is built from a list of measured and predicted phases of these elements, in the same method. Most of those were relaxed by a learned potential and then loosely by DFT, which in a few left the potential's cell as it was.", "In our tests the cohesive energies of 22 transition metals missed by 0.4 eV per atom on average, and a compound carries its elements' errors in proportion.", "The states at the Fermi level are averaged over about 0.1 eV.", "A label such as Au1 counts that element's sites, in the structure's order.", "The formation energy is relative to bcc Li, fcc Au and hcp Cd.", "Our list of phases has no other structure of this formula, so none was compared."], "values": {"formation_energy_eV_per_atom": -0.37, "energy_above_hull_meV_per_atom": 16, "cohesive_energy_eV_per_atom": 3.04, "band_gap_eV": 0.0, "states_at_fermi_level_per_eV_per_atom": 0.29, "unenhanced_sommerfeld_coefficient_mJ_per_K2_per_mol_of_atoms": 0.68, "density_g_per_cm3": 13.8, "volume_Å3_per_atom": 16.72, "magnetic_order": "none", "formation_energy_with_spin_orbit_eV_per_atom": -0.374, "band_gap_with_spin_orbit_eV": 0.0, "states_at_fermi_level_with_spin_orbit_per_eV_per_atom": 0.29, "dimensions_of_bonding": 3, "is_polar": false, "nearest_neighbours_Å": {"Au–Au": 2.87, "Au–Cd": 2.87, "Li–Au": 2.87}, "neighbours": {"Li": "10 Au (8 at 2.87 and 2 at 2.88 Å) and 2 Cd at 2.88 Å [cuboctahedron]", "Au1": "8 Au at 2.87 Å and 4 Li at 2.88 Å [cuboctahedron]", "Au2": "4 Li at 2.87 Å, 6 Au (2 at 2.87 and 4 at 2.88 Å) and 2 Cd at 2.87 Å [cuboctahedron]", "Cd": "8 Au at 2.87 Å and 4 Li at 2.88 Å [cuboctahedron]"}, "lowest_mixture_of_other_formulas": [{"formula": "LiAu3", "space_group": "Pm-3m", "share_of_atoms": 0.5, "formation_energy_eV_per_atom": -0.366, "structure_is_from": "the Materials Project"}, {"formula": "LiAu2Cd", "space_group": "I-4m2", "share_of_atoms": 0.5, "formation_energy_eV_per_atom": -0.407, "structure_is_from": "Alexandria"}], "energy_above_that_mixture_meV_per_atom": 16}, "structure": {"cell": {"a": 5.756, "c": 8.073}, "sites": [["Li", "4c", 0, 0.5, 0], ["Au", "2a", 0, 0, 0], ["Au", "8f", 0.25, 0.25, 0.25], ["Cd", "2b", 0, 0, 0.5]], "relaxed_in": "r²SCAN", "before_relaxation": {"source": "a calculated one from the Alexandria database", "space_group": "I4/mmm", "cell": {"a": 5.85, "c": 8.067}, "sites": [["Li", "4c", 0, 0.5, 0], ["Au", "2a", 0, 0, 0], ["Au", "8f", 0.25, 0.25, 0.25], ["Cd", "2b", 0, 0, 0.5]]}}, "notes_on_the_results": {"notes": ["The relaxed crystal is itself among the listed phases, one from Alexandria.", "No lower state came from starting with parallel spins."]}, "run_times": {"relaxation_and_ground_state": ["The learned potential PET-MAD, first guess at the structure, which DFT may not use (8 atoms): 15 s on 4 vCPUs (AMD EPYC).", "r²SCAN single point, 5 runs (8 atoms): from 3 s (6×6×6 k-mesh, light settings) to 11 s (9×9×9 k-mesh) on 4 vCPUs, summing to 40 s.", "r²SCAN relaxation, 2 runs (8 atoms): 11 s (7×7×7 k-mesh, 4 steps) and 38 s (9×9×9 k-mesh, 5 steps) on 4 vCPUs (AMD EPYC).", "r²SCAN single point with band energies (8 atoms, 7×7×7 k-mesh, bands at 150 k-points): 13 s on 4 vCPUs (AMD EPYC).", "r²SCAN single point with density of states (8 atoms, 5×5×5 k-mesh, 10×10×10 k-mesh for the density of states): 6 s on 4 vCPUs (Intel Xeon 6975P-C).", "r²SCAN+SOC single point with density of states (8 atoms, 5×5×5 k-mesh, 10×10×10 k-mesh for the density of states): 44 s on 4 vCPUs (Intel Xeon Platinum 8488C).", "Together these used 11 vCPU-minutes."]}}